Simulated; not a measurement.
{"formula": "KGd2CuS4", "space_group": "Cmcm", "property": "magnetic ground state among collinear orders", "method": {"name": "r²SCAN", "program": "dft", "known_error": "On compounds whose moments are Gd's in our tests, it told rightly whether a magnet has a net moment or is an antiferromagnet in 74 of 88, and gave a net moment to 14 of the 68 antiferromagnets. Its competing phases and elements may have used one too. Put on one zero, their energies agreed within 0.13 meV per atom in nine of ten, but about one magnetic run in fifty ended in another state."}, "notes": ["The moments are spins alone, and a site's is that within a sphere whose radius is about 0.4 of its atom's shortest bond.", "The gap in r²SCAN is typically 20 to 30% too narrow, by our tests."], "caution": "Some of these results are doubtful; see the notes after them.", "structure": {"cell": {"a": 3.986, "b": 13.591, "c": 13.768}, "sites": [["K", "4c", 0, 0.1078, 0.25], ["Gd", "8f", 0, 0.3655, 0.0623], ["Cu", "4c", 0, 0.8366, 0.25], ["S", "4a", 0, 0, 0], ["S", "4c", 0, 0.4293, 0.25], ["S", "8f", 0, 0.263, 0.6127]], "relaxed_in": "r²SCAN", "starting_structure": "a calculated one from the Materials Project"}, "values": {"magnetic_order": "antiferromagnetic", "kind_of_order_is_decided_in_this_method": true, "net_moment_μB_per_formula_unit": 0.0, "site_moments_μB": {"Gd": [6.95, -6.95]}, "list_of_orders": [{"order": "the ground state's order (spins opposed in none of the Gd–Gd pairs at 3.99 Å, all at 4.04 Å, all at 4.10 Å, all at 5.17 Å and all at 5.67 Å)", "energy_meV_per_magnetic_atom": -4.0}, {"order": "spins opposed in none of the Gd–Gd pairs at 3.99 Å, all at 4.04 Å, all at 4.10 Å, none at 5.17 Å and all at 5.67 Å", "energy_meV_per_magnetic_atom": -3.7}, {"order": "spins opposed in all of the Gd–Gd pairs at 3.99 Å, none at 4.04 Å, half at 4.10 Å, all at 5.17 Å and all at 5.67 Å", "energy_meV_per_magnetic_atom": -3.0}, {"order": "spins opposed in all of the Gd–Gd pairs at 3.99 Å, none at 4.04 Å, half at 4.10 Å, none at 5.17 Å and all at 5.67 Å", "energy_meV_per_magnetic_atom": -2.8}, {"order": "parallel spins", "energy_meV_per_magnetic_atom": 0}]}, "ground_state": {"method": "r²SCAN", "program": "dft", "energy_above_hull_meV_per_atom": 0}, "notes_on_the_results": {"notes": ["By their coarse meshes of k-points, the list's energies can be several meV off.", "Spins are parallel out to 3.99 Å, and opposed in all of the Gd–Gd pairs at 4.04 Å and in all at 4.10 Å. The spins form alternating (001) layers, 1.7 to 5.2 Å apart. The pairs that S bridges at over 140° are Gd–S–Gd at 5.17 Å (143°) and 5.67 Å (180°), all opposed.", "This is the lowest state found from 13 collinear starts. The list's distances and energies, per Gd, are from rougher runs with fewer k-points, on the structure relaxed from parallel spins. With the full k-points, and relaxed only where that promised a gain, this state lies 3.9 meV per Gd below parallel spins. Relaxing this order promised next to no gain, so its structure is the one to which the parallel start relaxed. The list leaves out further states, from −2.7 up."]}}